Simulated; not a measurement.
{"formula": "SrAgFe2Cl8", "space_group": "C2/m", "property": "effective masses", "method": {"name": "r²SCAN+U+rVV10 without spin–orbit coupling or phonons, as the bare bands' conductivity masses, averaged over each edge's carriers at 300 K", "program": "The DFT code and BoltzTraP2 26.3.1"}, "notes": ["A carrier's mass is the harmonic mean over directions.", "The distance to the next band is the least at one k-point, among the states within 0.1 eV of the edge.", "The moments are held in their order, which a real crystal may have lost at 300 K. Another order, even of nearly the same energy, can halve or double a heavy mass.", "Values are capped at 50 mₑ. A heavier mass is only rough, and the interpolation's noise can make it far too light.", "These masses can depend strongly on the U, and with the same U two codes differed by a quarter in one of our tests. Real carriers in such a crystal may hop as small polarons, which are left out.", "Coordinates of k are in the reciprocal axes of the conventional cell.", "The remaining notes are on the crystal's structure and ground state.", "In our tests on five chlorides and bromides, the gap in r²SCAN with a U was up to 1.5 eV too narrow.", "r²SCAN+U+rVV10 can choose the wrong magnetic order, or give one to a crystal that really has none.", "With a U, an order of the d orbitals can distort a crystal far more than it really does."], "caution": "Some of these results are doubtful; see the notes after them.", "structure": {"cell": {"a": 19.36, "b": 7.481, "c": 10.397, "beta": 120.26}, "sites": [["Ag", "2a", 0, 0, 0], ["Ag", "2d", 0, 0.5, 0.5], ["Sr", "4i", 0.2405, 0, 0.2585], ["Fe", "4i", 0.123, 0, 0.7496], ["Fe", "4i", 0.3938, 0, 0.7669], ["Cl", "4i", 0.0092, 0, 0.7441], ["Cl", "4i", 0.2362, 0, 0.9677], ["Cl", "4i", 0.2686, 0, 0.5503], ["Cl", "4i", 0.496, 0, 0.2568], ["Cl", "8j", 0.1146, 0.2534, 0.1027], ["Cl", "8j", 0.1255, 0.2399, 0.6227]], "relaxed_in": "r²SCAN+U+rVV10 (U = 2.5 eV on Fe)", "starting_structure": "a calculated one from the Alexandria database"}, "values": {"electron_mass_mₑ": "over 50", "electron_masses_by_direction_mₑ": {"along b": "over 50", "at 4° from a": "over 50", "at 4° from the normal to the ab plane": "over 50"}, "electron_density_of_states_mass_mₑ": 20, "effective_density_of_conduction_states_at_300_K_per_cm3": 2.2e+21, "conduction_bottom_at": "zone-boundary point k = (0.5, 0.5, 0)", "distance_to_the_next_conduction_band_of_its_spin_eV": 0.04, "hole_mass_mₑ": 13, "hole_masses_by_direction_mₑ": {"along b": 4.3, "at 13° from the normal to the ab plane": "over 50", "at 13° from a": "over 50"}, "hole_density_of_states_mass_mₑ": 10, "effective_density_of_valence_states_at_300_K_per_cm3": 8.2e+20, "valence_top_at": "Γ", "distance_to_the_next_valence_band_of_its_spin_eV": 0.32}, "ground_state": {"method": "r²SCAN+U+rVV10", "program": "dft", "energy_above_hull_meV_per_atom": 85, "magnetic_order": "antiferromagnetic"}, "notes_on_the_results": {"notes": ["Electrons, whose edge lies at the zone-boundary point k = (0.5, 0.5, 0): 51 mₑ along b, 600 at 4° from a and 3100 at 4° from the normal to the ab plane, with a harmonic mean of 140. Their density-of-states mass, with all bands and valleys, is 20.0 mₑ. At the edge's own wavevector, the next band of its spin lies 0.07 eV higher. Among the states within 0.1 eV of the edge, that vertical distance falls to about 0.04 eV.", "Holes, whose edge lies at Γ: 4.29 mₑ along b, 280 at 13° from the normal to the ab plane and 370 at 13° from a, with a harmonic mean of 12.5. Their density-of-states mass, with all bands and valleys, is 10.2 mₑ. At the edge's own wavevector, the next band of its spin lies 0.47 eV lower. Among the states within 0.1 eV of the edge, that vertical distance falls to about 0.32 eV.", "HSE06 puts the conduction bottom at zone-boundary point k = (1, 0, 0), so the electrons' masses may differ from these.", "HSE06 puts the valence top at zone-boundary point k = (0.5, 0.5, 0), so the holes' masses may differ from these.", "The remaining notes are on the crystal's structure and ground state.", "The crystal's relaxation began in space group P-3m1 with 12 atoms in the primitive cell, and didn't keep that symmetry.", "Against the structure on which the magnetic orders were first compared, the lowest one's relaxation shifts atoms by up to 0.24 Å."], "on_the_method": {"known_error": "We have no test on magnets or on bands as narrow as its electrons' and holes', whose masses depend strongly on the functional and the U, and whose real carriers often hop as small polarons."}}, "run_times": {"this_property": ["r²SCAN+U+rVV10 single point with band energies, 5 runs (24 atoms, 72 k-points, spin-polarised): from 57 s (bands at 2 k-points) to 13 min (bands at 320 k-points) on 16 vCPUs (Intel Xeon), summing to 29 min.", "BoltzTraP2, band interpolation and Boltzmann transport (24 atoms, 16 bands, 114 irreducible k-points): 4 s on 4 vCPUs (Intel Xeon).", "Together these used 7.6 vCPU-hours."]}}